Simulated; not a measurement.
{"formula": "Ba2LaRhO6", "space_group": "C2/m", "property": "orbital make-up of the electronic states", "method": {"name": "r²SCAN, with Löwdin's projections of the states", "program": "our DFT code", "known_error": "In our tests on 61 crystals, our DFT code and VASP agreed within 0.05 eV on a centre and 1 point on a share nine times in ten, but another choice of orbitals often changes a share by 10 to 60% of itself, and typically moves a centre by 0.1 eV, or by 0.3 for an early metal's d and 0.7 for a metal's p."}, "notes": ["Our DFT code projects the states on free atoms' orbitals, made orthogonal by Löwdin's method, and our own script averages over energy, so counts and shares are approximate.", "A shell's centre is the mean energy of the middle 80% of its filled states, over all its element's atoms, and its marks are the means around their 10% and 90% points. Its count includes its share of the bonds, so a formally empty shell has one too.", "What a shell has below the lowest energy that is counted, as in the 2s bands of N, O and F, is left out, so its count can be short.", "Energies are from the Fermi level, and states are counted down to −12 eV, or −17 for Ba 5p. A shell may have gaps between its marks, so its centre is a mean and needn't be a level. Weight in a distant band can pull a mark far out, and the centre too.", "Densities of states are of both spins, and are converged to about 5%, except beside narrow peaks and in dips. Those at the Fermi level are averaged over about 0.1 eV, so beside a steep edge they take in its tail.", "The rest of the states lies in shells that aren't named, such as most elements' outer s, or in no orbital, as between the atoms. Most metals' empty p shells aren't projected on, so their neighbours' counts and shares take in part of that weight.", "The empty d shell of Ba is projected on for the shares, and not for the counts.", "The d shells of Ba and La are wide enough to take in part of the neighbours' states, so their weight in the filled states and at the Fermi level can be too high.", "The f shell of La is empty in the free atom, so its count is mixed in from other states, and its weight in the filled states and at the Fermi level depends much on the projection.", "These states are calculated without spin–orbit coupling, which would split Ba 5p.", "The remaining notes are on the crystal's structure and ground state.", "Without a U, r²SCAN can turn an insulating oxide or halide with moments into a metal.", "r²SCAN can give a metal moments that are too large, or that the real one lacks, and can choose the wrong order."], "caution": "The crystal's structure or ground state is in some doubt; see the notes after the results.", "values": {"filled_shells": {"Ba 5p": {"electrons_per_atom": 5.9, "centre_eV": -11.87, "lower_mark_eV": -12.1, "upper_mark_eV": -11.5}, "La 5d": {"electrons_per_atom": 1.4, "centre_eV": -3.21, "lower_mark_eV": -6.4, "upper_mark_eV": -1.4}, "La 4f": {"electrons_per_atom": 0.3, "centre_eV": -2.28, "lower_mark_eV": -4.6, "upper_mark_eV": -1.1}, "Rh 4d": {"electrons_per_atom": 6.6, "centre_eV": -4.32, "lower_mark_eV": -5.8, "upper_mark_eV": -0.6}, "O 2p": {"electrons_per_atom": 4.9, "centre_eV": -2.66, "lower_mark_eV": -5.2, "upper_mark_eV": -1.2}}, "states_at_the_fermi_level_per_eV_per_atom": 0.39, "mean_states_per_eV_per_atom_in_ranges_from_the_fermi_level": {"−1.5 to 0 eV": 0.48, "−0.3 to 0 eV": 0.26, "0 to 0.3 eV": 0.52, "0 to 1.5 eV": 0.13}, "shares_at_the_fermi_level_percent": {"Rh 4d": 52, "O 2p": 37, "Ba 5d": 4, "La 5d": 3, "La 4f": 1, "the rest": 3}, "states_at_the_fermi_level_per_eV_per_atom_of_its_element": {"Ba 5d": 0.073, "La 5d": 0.11, "La 4f": 0.041, "Rh 4d": 2.01, "O 2p": 0.24}}, "structure": {"cell": {"a": 10.439, "b": 6.014, "c": 6.089, "beta": 125.3}, "sites": [["Ba", "4i", 0.2477, 0, 0.7453], ["La", "2a", 0, 0, 0], ["Rh", "2d", 0, 0.5, 0.5], ["O", "4i", 0.2734, 0, 0.2268], ["O", "8j", 0.0244, 0.2703, 0.2983]], "relaxed_in": "r²SCAN", "starting_structure": "a calculated one from the Open Quantum Materials Database"}, "ground_state": {"method": "r²SCAN", "program": "our DFT code", "energy_above_hull_meV_per_atom": 0, "magnetic_order": "ferromagnetic"}, "notes_on_the_results": {"notes": ["Within 1.5 eV of the Fermi level the density of states, per eV and atom and averaged over about 0.1 eV, is highest (1.13) at the lower end of that range. Within 1.5 eV of the Fermi level it is lowest (0.000) at +1.40 eV.", "The remaining notes are on the crystal's structure and ground state.", "The crystal's relaxation began in space group P4/mnc with 20 atoms in the primitive cell, and didn't keep that symmetry.", "The ground state leaves out spin–orbit coupling, which is strong on Rh, and can change or remove the moments, and with them the order and any gap."]}, "run_times": {"this_property": ["Our DFT code, r²SCAN single point with density of states, 2 runs (80 atoms, 72 k-points, 308-point k-mesh for the density of states, spin-polarised): 40 to 44 min each on 16 vCPUs (AMD EPYC).", "Of these, the runs added for the analysis of the shells (methods run: r²SCAN) used 11 vCPU-hours.", "Of these, the runs added for the analysis of the Fermi level (methods run: r²SCAN) used 12 vCPU-hours.", "A calculation may also rest on runs that weren't added for it."]}}